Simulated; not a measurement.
{"formula": "MgInTiCl6", "space_group": "Cc", "property": "orbital make-up of the electronic states", "method": {"name": "r²SCAN+U+rVV10 (U = 1.4 eV on Ti), with Löwdin's projections of the states", "program": "our DFT code", "known_error": "In our tests on eleven compounds of Cr to Ni, VASP's U, which acts on other orbitals than our DFT code's, gave the d states 1 to 9 points more of the valence edge, in one made the lowest empty state another band's, and moved the d states' centre up by up to 0.4 eV and the anion's p down by up to 0.6 in the five where those were compared, while another choice of orbitals often changes a share by 10 to 60% of itself."}, "notes": ["Our DFT code projects the states on free atoms' orbitals, made orthogonal by Löwdin's method, and our own script averages over energy, so counts and shares are approximate.", "A shell's centre is the mean energy of the middle 80% of its filled states, over all its element's atoms, and its marks are the means around their 10% and 90% points. Its count includes its share of the bonds, so a formally empty shell has one too.", "Energies are from the valence-band top, and states are counted down to −17 eV. A shell may have gaps between its marks, so its centre is a mean and needn't be a level. Weight in a distant band can pull a mark far out, and the centre too.", "The U lowers the filled states of the shell that it acts on and raises the empty ones, so these figures depend on its size.", "The shares of the highest filled and the lowest empty state are means over any states that are degenerate with them. Those within 0.3 eV can differ, since a flatter band nearby can outweigh that state.", "The rest of the states lies in shells that aren't named, such as most elements' outer s, or in no orbital, as between the atoms. Most metals' empty p shells aren't projected on, so their neighbours' counts and shares take in part of that weight.", "These states are calculated without spin–orbit coupling, which would split In 5p.", "The remaining notes are on the crystal's structure and ground state.", "In our tests on five chlorides and bromides, the gap in r²SCAN with a U was up to 1.5 eV too narrow.", "r²SCAN+U+rVV10 can choose the wrong magnetic order, or give one to a crystal that really has none.", "A U can give moments to a compound with one d electron that really has none, as it does the metal SrVO₃, and VO₂, whose ions really pair.", "With a U, an order of the d orbitals can distort a crystal far more than it really does."], "caution": "The crystal's structure or ground state is in some doubt; see the notes after the results.", "structure": {"cell": {"a": 6.425, "b": 11.122, "c": 13.59, "beta": 90.03}, "sites": [["Mg", "4a", 0, 0.1651, 0], ["In", "4a", 0.0072, 0.4997, 0.75], ["Ti", "4a", 0.0037, 0.1674, 0.5], ["Cl", "4a", 0.1318, 0.0048, 0.3974], ["Cl", "4a", 0.1872, 0.3121, 0.3948], ["Cl", "4a", 0.1931, 0.3146, 0.8975], ["Cl", "4a", 0.312, 0.1844, 0.6031], ["Cl", "4a", 0.3219, 0.1868, 0.1022], ["Cl", "4a", 0.3783, 0.4971, 0.1052]], "relaxed_in": "r²SCAN+U+rVV10 (U = 1.4 eV on Ti)", "starting_structure": "a calculated one from the Alexandria database"}, "values": {"filled_shells": {"In 5s": {"electrons_per_atom": 1.9, "centre_eV": -2.01, "lower_mark_eV": -5.1, "upper_mark_eV": -0.4}, "In 5p": {"electrons_per_atom": 0.7, "centre_eV": null, "lower_mark_eV": null, "upper_mark_eV": -2.6}, "Ti 3d": {"electrons_per_atom": 2.4, "centre_eV": -2.53, "lower_mark_eV": null, "upper_mark_eV": -0.1}, "Cl 3p": {"electrons_per_atom": 5.6, "centre_eV": -3.23, "lower_mark_eV": -4.7, "upper_mark_eV": -2.1}}, "shares_within_0.3_eV_of_the_valence_band_top_percent": {"Ti 3d": 68, "Cl 3p": 22, "In 5s": 7, "In 5p": 1, "the rest": 2}, "shares_within_0.3_eV_of_the_conduction_band_bottom_percent": {"Ti 3d": 86, "Cl 3p": 10, "In 5p": 2, "the rest": 2}, "shares_of_the_highest_filled_state_percent": {"Ti 3d": 66, "Cl 3p": 24, "In 5s": 8, "the rest": 1}, "shares_of_the_lowest_empty_state_percent": {"Ti 3d": 87, "Cl 3p": 6, "In 5p": 5, "the rest": 3}, "other_spins_edge_below_the_valence_band_top_eV": 0.13, "other_spins_edge_above_the_conduction_band_bottom_eV": 0.62, "top_and_bottom_have_opposite_spins": false}, "ground_state": {"method": "r²SCAN+U+rVV10", "program": "our DFT code", "energy_above_hull_meV_per_atom": 19, "magnetic_order": "ferromagnetic", "kind_of_order_is_decided_in_this_method": false}, "notes_on_the_results": {"notes": ["Part of In 5p lies far down, among the s bands, which pull its lower mark down to −15.5 eV, and can pull its centre too, which comes out at −6.27 eV, so neither is given as a value.", "Part of Ti 3d lies far down, among the s bands, which pull its lower mark down to −7.4 eV, so that isn't given as a value.", "The remaining notes are on the crystal's structure and ground state.", "The crystal's relaxation began in space group P-31c with 18 atoms in the primitive cell, and didn't keep that symmetry.", "The magnetic order is undecided, since the lowest states are too close to rank with confidence.", "The gap depends on the order: in r²SCAN+U+rVV10 and on the same k-points, another state, with opposed spins and no net moment, has a gap that is 0.14 eV wider.", "The electrons with a U may settle in several states, and this is the lowest that a search found in this cell."]}, "run_times": {"this_property": ["Our DFT code, r²SCAN+U+rVV10 single point with density of states (18 atoms, 75 k-points, 400-point k-mesh for the density of states, spin-polarised): 4.8 min on 16 vCPUs (Intel Xeon)."]}}